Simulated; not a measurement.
{"step": "Ti(N(CH3)2)(NH3)* → Ti(N(CH3)2)* + NH3*", "face": "TiN(100)", "about": "Part of a network of reactions for the thermal atomic layer deposition of TiN on itself. The slab was cut from the crystal at rev-vdW-DF2's lattice (a = 4.230 Å), and is 6.4 Å thick, with its lowest 50% of atoms held and N and Ti outermost. In rev-vdW-DF2 it had the lowest surface energy of 6 endings with the film's own formula, of 6 low-index faces that aren't polar, each in its smallest cell. In rev-vdW-DF2's tests of this slab with Cl, CO and an adatom, a finer k-mesh than the energies' moved an energy of adsorption by up to 0.03 eV (1.4%), a wider cell (where the site was the same) by 0.010 eV (0.5%), and more held layers by 0.12 eV (6.2%), where the percentages are of those energies' mean size. Its low work function can bring the program's warning of density in the vacuum, but 7.5 Å more vacuum moved the energies of NH₃, NH₂ and Br by under 0.001 eV (0.1% of their binding). Vibrations are taken on a rigid slab, so by the reduced mass the stretch of a bond to one of its N, other than H's, can be a quarter or more too low.", "method": "Plane-wave PAW DFT in our DFT code. rev-vdW-DF2 made the structures and vibrations, from starts that learned potentials proposed, and r²SCAN+rVV10, optB88-vdW and RPBE are single points on those structures. optB88-vdW is close kin to rev-vdW-DF2, so their agreement shows little, and RPBE has no dispersion, so it binds large fragments too weakly. A star marks what is adsorbed. Each fragment is alone in its cell on a clean face, where a film that grows is crowded and rough. Energies are electronic, with no zero-point energy unless they say so. The slab is Ti48N48, with its lowest 48 atoms held, in a cell of 1.07 nm² by 25 Å, with a dipole correction. Its k-mesh is 2×2 shifted for structures and 3×3 for energies, which are extrapolated from a Gaussian smearing of 0.2 eV. Each energy had a search for lower electronic states. rev-vdW-DF2's also tested for a magnet, and the other methods have spin only where it found one. Wavenumbers are with the slab held still, so by the reduced mass the stretch of a bond to one of its atoms is too low, by up to about half where that atom is much the lighter. Reactants and products are each at their lowest found, and apart, from runs that aren't among those timed here. Atoms count as bonded within 1.22 times the sum of their covalent radii plus 0.1 Å, and hollows of different stacking aren't told apart.", "search": "The learned potential PET-MAD began 18 scans and 40 guesses with the bonds half made, and refined the lowest, which it also tried at 24 other places. Another learned potential climbed from 32 copies of the lowest tops. DFT tried 3 of the lowest paths, and a lower one may exist. Moves between sites and conformers are taken to be faster than the step. One calculator jumped between all these structures, which is the likely cause of any warning on its trajectory's energy.", "known_errors": ["Against 15 barriers of small molecules on Ru, Rh, Ir and NiAl, derived from measurements (three are those of functionals that match molecular beams, one of them RPBE), the mean absolute error was 0.41 eV (46% of the mean size) in rev-vdW-DF2, 0.50 (55%) in r²SCAN+rVV10, 0.35 (39%) in optB88-vdW and 0.16 (18%) in RPBE. On average rev-vdW-DF2 put the 7 from the gas 0.56 eV (77%) too low, the 5 splittings on the surface 0.29 eV (31%) too low and the 3 recombinations 0.28 eV (22%) too high. In rev-vdW-DF2, 29 differences between them of over 0.2 eV (0.87 on average) were 58% off, and 86% had the right sign. So rev-vdW-DF2 missed our pass mark (0.2 eV and 25%, with differences under 50% off and 85% right in sign). RPBE met it. Trends between faces are barely tested. No measured case had a halogen, a precursor or a large ligand, or was on Mo or a silicide.", "In all 26 whole reactions that were checked against tabulated enthalpies (of metal halides, carbonyls and RuO₄), all four methods put the way from the gaseous precursor to the film too far uphill, by a mean 1.6 to 1.9 eV a molecule (47% to 57% of the mean size). Their spread doesn't show this error, and how it's shared among the steps is unknown.", "A random 162 steps were searched again on PET-MAD alone, about three times as hard and from another seed. In rev-vdW-DF2 its top was over 0.1 eV lower (about 14% of a typical barrier) in 24, and that much higher in 11. Only 10 of the lower ones were converged saddles that lead to the products, and those were at most 0.5 eV lower.", "As a test of the program alone, VASP made r²SCAN+rVV10 single points on the same structures for 1099 steps of smaller fragments without spin. Its barriers differed from our DFT code's by a mean 0.004 eV (0.6% of their mean size), and by at most 0.03."], "outcome": "The top is a saddle that was converged on DFT's forces, with a negative curvature along its mode. DFT relaxations from its two sides gave the structures before and after it. Those could stop at 0.05 eV/Å, so either may be a shelf and no true minimum.", "top_above_the_reactants_eV": {"rev-vdW-DF2": 0.94, "r²SCAN+rVV10": 0.86, "optB88-vdW": 0.93, "RPBE": 0.53, "range": "0.41 eV, 50% of their mean size (0.08 eV without RPBE)"}, "reaction_energy_eV": {"rev-vdW-DF2": 0.4, "r²SCAN+rVV10": 0.21, "optB88-vdW": 0.37, "RPBE": 0.42, "range": "0.21 eV, 60% of their mean size (0.19 eV without RPBE)", "signs": "agree"}, "rates": {"about": "By transition-state theory, at kT/h over the highest in free energy of the top and the two sides, with no tunnelling, diffusion or count of equivalent paths. Where two fragments meet, a constant is per site, and is to be multiplied by both coverages. The adsorbate's atoms vibrate harmonically on a rigid slab, with imaginary modes and those under 50 cm⁻¹ raised to that, which understates the entropy of what is loosely bound.", "°C": [200, 300, 400], "forward": {"rev-vdW-DF2_zero_point_change_to_the_top_eV": -0.01, "rev-vdW-DF2_prefactor_over_the_top_at_300_°C_per_s": "7.9e+12", "log10_rate_constant_per_s": {"rev-vdW-DF2": [2.9, 4.7, 5.9], "r²SCAN+rVV10": [3.8, 5.4, 6.6], "optB88-vdW": [3.0, 4.8, 6.0], "RPBE": [7.3, 8.3, 9.0], "range": [4.4, 3.6, 3.1], "range_without_RPBE": [0.9, 0.7, 0.7]}}, "backward": {"rev-vdW-DF2_zero_point_change_to_the_top_eV": -0.03, "rev-vdW-DF2_prefactor_over_the_top_at_300_°C_per_s": "7.3e+12", "log10_rate_constant_per_s": {"rev-vdW-DF2": [7.4, 8.4, 9.1], "r²SCAN+rVV10": [6.3, 7.4, 8.3], "optB88-vdW": [7.2, 8.2, 8.9], "RPBE": [12.0, 12.2, 12.3], "range": [5.7, 4.8, 4.0], "range_without_RPBE": [1.1, 1.0, 0.8]}}}, "in_rev-vdW-DF2": {"apart": {"Ti(N(CH3)2)(NH3)*": "Ti to 1 N and 4 Ti; N to 1 Ti", "Ti(N(CH3)2)*": "Ti to 1 N and 4 Ti; N to 1 Ti", "NH3*": "N to 1 Ti"}, "along_the_path": {"before": {"eV_against_the_top_on_the_structures_mesh": -0.93, "parting_Ti1–N11_Å": 2.22, "bonded": "Ti to 1 N and 4 Ti; N to 1 Ti"}, "top": {"eV_against_the_top_on_the_structures_mesh": 0.0, "parting_Ti1–N11_Å": 3.09, "bonded": "Ti to 1 N and 4 Ti; N to 1 Ti"}, "after": {"eV_against_the_top_on_the_structures_mesh": -0.4, "parting_Ti1–N11_Å": 3.55, "bonded": "Ti to 2 N and 2 Ti; N to 1 Ti"}}, "at_the_top": {"bonds_to_the_slab_Å": {"Ti1–N(s)": [1.93], "Ti1–Ti(s)": [2.65, 2.78, 3.29, 3.35], "N11–Ti(s)": [2.32]}, "own_bonds_Å": {"Ti1–N6": 1.94, "C2–N6": 1.45, "N6–C7": 1.44}, "bader_charge_e": 0.44, "bader_charges_e": {"Ti1": 1.07, "C2": 0.32, "N6": -1.17, "C7": 0.36, "N11": -1.1}, "work_function_eV": {"clean": 3.17, "with_it": 2.81}, "d_band_centre_of_the_bonded_atoms_when_clean_eV": 0.79, "moment_of_the_cell_μB": 1.09, "largest_move_of_a_slab_atom_Å": 0.15, "wavenumbers_cm-1": "26i 42 55 66 111 118 142 162 195 207 254 263 280 301 322 488 532 561 908 1046 1059 1107 1128 1164 1233 1384 1393 1415 1421 1443 1465 1558 1592 2780 2827 2842 2871 2881 2970 3261 3366 3406", "structure_Å": "Ti1 0.00 0.00 1.86; C2 -0.03 -0.22 4.55; H3 0.20 -1.12 5.16; H4 -1.02 -0.41 4.07; H5 -0.17 0.63 5.25; N6 0.97 0.06 3.54; C7 2.29 0.33 4.06; H8 2.70 -0.52 4.64; H9 2.98 0.55 3.24; H10 2.29 1.21 4.74; N11 0.93 -2.91 2.28; H12 -0.03 -3.07 2.60; H13 1.33 -2.16 2.86; H14 1.46 -3.78 2.43; Ti(s) -1.70 -0.96 -0.11; Ti(s) 0.91 -2.61 -0.03; Ti(s) 0.11 1.75 -0.13; Ti(s) 2.63 -0.03 -0.12; N(s) 0.48 -0.44 0.05"}}, "run_times": ["a search for a fragment's poses with the learned potential PET-MAD (110 atoms): 717 s on 16 vCPUs (AMD EPYC).", "a search for a step's saddles with the learned potential PET-MAD (110 atoms): 2,779 s on 16 vCPUs (Intel Xeon).", "rev-vdW-DF2 search for a saddle and its ends in our DFT code, with the learned potential PET-MAD choosing the steps, 3 runs (110 atoms): 1,001 to 1,958 s each on 16 vCPUs (AMD EPYC).", "rev-vdW-DF2 relaxation of a slab in our DFT code (96 atoms): 72 s on 16 vCPUs (Intel Xeon).", "rev-vdW-DF2 single point on a slab in our DFT code, with a search for lower electronic states, 3 runs (96 to 110 atoms): 53 to 1,556 s each on 16 vCPUs (AMD EPYC, Intel Xeon).", "r²SCAN+rVV10 single point on a slab in our DFT code, with a search for lower electronic states (96 atoms): 141 s on 16 vCPUs (AMD EPYC).", "optB88-vdW single point on a slab in our DFT code, with a search for lower electronic states (96 atoms): 53 s on 16 vCPUs (AMD EPYC).", "RPBE single point on a slab in our DFT code, with a search for lower electronic states (96 atoms): 125 s on 16 vCPUs (Intel Xeon).", "searches for saddles and their ends with a learned potential, and not DFT (110 atoms): 26 s on one shared H100.", "r²SCAN+rVV10 single point on a slab in our DFT code, with a search for lower electronic states, 2 runs (110 atoms): 605 to 627 s each on 32 vCPUs (Intel Xeon).", "optB88-vdW single point on a slab in our DFT code, with a search for lower electronic states, 2 runs (110 atoms): 233 to 607 s each on 32 vCPUs (AMD EPYC, Intel Xeon).", "RPBE single point on a slab in our DFT code, with a search for lower electronic states, 2 runs (110 atoms): 207 to 253 s each on 32 vCPUs (AMD EPYC, Intel Xeon).", "rev-vdW-DF2 force constants of an adsorbate by finite differences in our DFT code, 6 runs (110 atoms): 550 to 1,694 s each on 16 vCPUs (AMD EPYC, Intel Xeon).", "rev-vdW-DF2 single point on a slab in our DFT code, with a search for lower electronic states (110 atoms): 230 s on 32 vCPUs (AMD EPYC)."]}